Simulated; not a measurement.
{"formula": "NaAgPdCl6", "space_group": "P4_2nm", "property": "relaxed structure and formation energy", "method": {"name": "r²SCAN", "program": "dft", "known_error": "On oxides and halides in our tests, it missed measured formation enthalpies by 0.07 eV per atom and volumes by 1% on average. Its competing phases and elements may have used any of our builds. Put on one zero, their energies agreed within 0.13 meV per atom in nine of ten, but about one magnetic run in fifty ended in another state."}, "notes": ["A learned potential took the relaxation's first steps, and DFT finished it. No distortion of lower symmetry was looked for, except any that an order of spins or orbitals brings, so the crystal may be unstable against one.", "The hull is built from a list of measured and predicted phases of these elements, in the same method. Most of those were relaxed by a learned potential and then loosely by DFT, which in a few left the potential's cell as it was.", "In our tests the cohesive energies of 22 transition metals missed by 0.4 eV per atom on average, and a compound carries its elements' errors in proportion.", "A label such as Cl1 counts that element's sites, in the structure's order.", "The formation energy is relative to bcc Na, fcc Ag, fcc Pd (ferromagnetic in r²SCAN, unlike the real metal; the moments lower that metal by about 10 meV per Pd atom) and Cl₂ molecules.", "Our list of phases has no other structure of this formula, so none was compared.", "r²SCAN puts Cu's and Ag's filled d levels too high, so such a compound's gap is typically 1 to 2 eV too narrow, and can close."], "caution": "Some of these results are doubtful; see the notes after them.", "values": {"formation_energy_eV_per_atom": -0.915, "energy_above_hull_meV_per_atom": 31, "cohesive_energy_eV_per_atom": 2.67, "band_gap_eV": 0.62, "gap_is_direct": false, "least_direct_gap_eV": 0.65, "density_g_per_cm3": 3.49, "volume_Å3_per_atom": 23.79, "magnetic_order": "none", "dimensions_of_bonding": 3, "is_polar": true, "nearest_neighbours_Å": {"Pd–Cl": 2.35, "Ag–Cl": 2.61, "Na–Cl": 2.74}, "neighbours": {"Na": "6 Cl (2 at 2.74, 2 at 2.75 and 2 at 2.76 Å) [NaCl₆ octahedron, angles 74 to 98°]", "Ag": "6 Cl (2 at 2.61, 2 at 2.67 and 2 at 2.69 Å) [AgCl₆ octahedron, angles 72 to 97°]", "Pd": "6 Cl (4 at 2.35 and 2 at 2.37 Å) [PdCl₆ octahedron, angles 84 to 93°]", "Cl1": "1 Pd at 2.35 Å, 1 Ag at 2.69 Å and 1 Na at 2.75 Å", "Cl2": "1 Pd at 2.35 Å, 1 Ag at 2.67 Å and 1 Na at 2.74 Å", "Cl3": "1 Pd at 2.37 Å, 1 Ag at 2.61 Å and 1 Na at 2.76 Å"}, "shortest_distances_of_other_pairs_Å": {"Na–Ag": 3.69, "Na–Pd": 3.85, "Ag–Pd": 3.93}, "lowest_mixture_of_other_formulas": [{"formula": "Ag2PdCl6", "space_group": "Pnnm", "share_of_atoms": 0.5, "formation_energy_eV_per_atom": -0.628, "structure_is_from": "OQMD"}, {"formula": "Na2PdCl6", "space_group": "P2_1/c", "share_of_atoms": 0.5, "formation_energy_eV_per_atom": -1.265, "structure_is_from": "Alexandria"}], "energy_above_that_mixture_meV_per_atom": 31}, "structure": {"cell": {"a": 6.109, "c": 11.471}, "sites": [["Na", "2a", 0, 0, 0], ["Ag", "2a", 0, 0, 0.3216], ["Pd", "2a", 0, 0, 0.6641], ["Cl", "4c", 0.1822, 0.1822, 0.5118], ["Cl", "4c", 0.1912, 0.1912, 0.8095], ["Cl", "4c", 0.226, 0.226, 0.1704]], "relaxed_in": "r²SCAN", "before_relaxation": {"source": "a calculated one from the Alexandria database", "space_group": "P4_2nm", "cell": {"a": 6.182, "c": 11.626}, "sites": [["Na", "2a", 0, 0, 0], ["Ag", "2a", 0, 0, 0.3223], ["Pd", "2a", 0, 0, 0.6644], ["Cl", "4c", 0.1803, 0.1803, 0.5121], ["Cl", "4c", 0.1902, 0.1902, 0.8093], ["Cl", "4c", 0.2258, 0.2258, 0.1714]]}}, "notes_on_the_results": {"notes": ["With a gap as narrow as this crystal's, r²SCAN can put the wrong valley lowest, as it does in Ge.", "Through its 6 Cl, Na shares edges with 1 Ag and 1 Pd, and corners with 4 Ag and 4 Pd. Through its 6 Cl, Ag shares edges with 1 Na and 1 Pd, and corners with 4 Na and 4 Pd. Through its 6 Cl, Pd shares edges with 1 Na and 1 Ag, and corners with 4 Na and 4 Ag.", "No moments survive from a start with parallel spins.", "The band gap is indirect, from M to A. At their nearest, the two edges' k-points lie 0.27 Å⁻¹ apart. The least direct gap lies at A."]}, "run_times": {"relaxation_and_ground_state": ["The learned potential PET-MAD, first guess at the structure, which DFT may not use (18 atoms): 15 s on 4 vCPUs (Intel Xeon).", "r²SCAN single point, 3 runs (18 atoms): from 43 s (128 k-points) to 69 s (100 k-points) on 4 vCPUs (Intel Xeon), summing to 2.7 min.", "r²SCAN relaxation (18 atoms, 75 k-points, 7 steps): 25 s on 16 vCPUs (Intel Xeon).", "r²SCAN single point with band energies, 2 runs (18 atoms, 75 k-points): 20 s (bands at 60 k-points) and 20 s (bands at 28 k-points) on 16 vCPUs (Intel Xeon).", "r²SCAN single point with band energies, 3 runs (18 atoms, 75 k-points, bands at 6 k-points): 18 to 57 s each on 4 vCPUs (Intel Xeon), summing to 2.1 min.", "Together these used 37 vCPU-minutes."]}}